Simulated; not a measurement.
{"formula": "Mg3RhIr2Sn3", "space_group": "P-62m", "property": "electric field gradients and quadrupole couplings", "method": {"name": "r²SCAN", "program": "dft", "known_error": "These runs use's own PAW data, which differ from the ground state's."}, "notes": ["The gradients are for atoms at rest. Vzz is the tensor's principal value of largest size. A coupling is the size of eQVzz/h, for the isotope's tabulated quadrupole moment Q (Stone, IAEA, INDC(NDS)-0833, 2021).", "Spin–orbit coupling is left out, which can move the gradients at and beside Ir and Sn. In our tests it moved some heavy elements' by next to nothing, and Bi's in Bi₂Se₃ by over half."], "caution": "Some of these results are doubtful; see the notes after them.", "values": {"sites": {"Mg": {"Vzz_1e21_V_per_m2": -1.07, "asymmetry": 0.24, "isotope": "25Mg", "quadrupole_coupling_size_MHz": 5.16, "highest_NQR_line_MHz": 1.53}, "Rh": {"Vzz_1e21_V_per_m2": 10.2, "asymmetry": 0.0}, "Ir": {"Vzz_1e21_V_per_m2": 10.0, "asymmetry": 0.0, "Vzz_axis": "along c", "isotope": "191Ir", "quadrupole_coupling_size_MHz": 198, "highest_NQR_line_MHz": 99.1}, "Sn": {"Vzz_1e21_V_per_m2": 13.9, "asymmetry": 0.32}}}, "structure": {"cell": {"a": 7.52, "c": 3.291}, "sites": [["Mg", "3f", 0.3853, 0, 0], ["Rh", "1a", 0, 0, 0], ["Ir", "2d", "1/3", "2/3", 0.5], ["Sn", "3g", 0.7158, 0, 0.5]], "relaxed_in": "r²SCAN", "starting_structure": "a calculated one from the Alexandria database"}, "ground_state": {"method": "r²SCAN", "program": "dft", "energy_above_hull_meV_per_atom": 55, "magnetic_order": "none"}, "notes_on_the_results": {"notes": ["By Löwdin's projections in the DFT code, Ir's d orbitals hold 8.46 electrons, and dxy + dx²−y² − (dxz + dyz)/2 − dz² is −0.01, with z along the axis of Vzz. These counts move charge from anions to cations, so they compare only between sites with like neighbours, and to about 0.03 electron. A positive imbalance makes Vzz more positive, but uneven p orbitals, which aren't counted, often outweigh it.", "The gradient at Ir is less sure than the known error says.", "At Mg, Rh and Sn, a coarser mesh of k-points may change the gradient by up to a quarter, or by 0.04 × 10²¹ V/m² where it is small."]}, "run_times": {"this_property": ["r²SCAN single point with electric field gradients (9 atoms, 3,025 k-points): 82 s on 4 vCPUs (Intel Xeon).", "r²SCAN single point with electric field gradients on a coarser k-mesh as a check (9 atoms, 1,539 k-points): 1.9 min on 4 vCPUs (Intel Xeon).", "r²SCAN single point (9 atoms, 735 k-points): 30 s on 4 vCPUs (AMD EPYC).", "Together these used 15 vCPU-minutes."]}}